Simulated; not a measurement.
{"formula": "Cs2LiCeBr6", "space_group": "Fm-3m", "property": "Bader charges", "method": {"name": "r²SCAN+U (U = 1 eV on Ce), with Bader's analysis of the density", "program": "our DFT code", "known_error": "In our tests on over 100 crystals, our DFT code's and VASP's mean charges of an element differed by 0.01 e in the median, and by about 0.3 e at most, in perchlorates, where our DFT code's match a calculation with all the electrons."}, "notes": ["A Bader charge is not an oxidation state: in a salt it's usually smaller, and in an alloy it also counts how the atoms share the space.", "Our own script averages the atoms' charges, and gives any maximum of the density on a bond between two like atoms of a non-metal or metalloid to those atoms.", "The remaining notes are on the crystal's structure and ground state.", "In our tests on UO₂, CeO₂ and CeF₃, the gap in r²SCAN+U was about 1 to 3 eV too narrow (against the measured gaps in Chen and Kaltsoyannis, J. Phys. Chem. C 126, 11426, 2022; Lukens et al., Chemical Science, 2023; and Itoh et al., Journal of Luminescence, 2009).", "r²SCAN+U can choose the wrong magnetic order, or give one to a crystal that really has none."], "caution": "The crystal's structure or ground state is in some doubt; see the notes after the results.", "structure": {"cell": {"a": 11.276}, "sites": [["Cs", "8c", 0.25, 0.25, 0.25], ["Li", "4a", 0, 0, 0], ["Ce", "4b", 0.5, 0.5, 0.5], ["Br", "24e", 0.2433, 0, 0]], "relaxed_in": "r²SCAN+U (U = 1 eV on Ce)", "starting_structure": "a calculated one from the Materials Project"}, "values": {"mean_charges_e": {"Cs": 0.88, "Li": 0.92, "Ce": 1.97, "Br": -0.77}, "mean_basin_volumes_Å3": {"Cs": 41.3, "Li": 4.0, "Ce": 20.5, "Br": 41.7}}, "ground_state": {"method": "r²SCAN+U", "program": "our DFT code", "energy_above_hull_meV_per_atom": 1, "magnetic_order": "ferromagnetic", "kind_of_order_is_decided_in_this_method": false}, "notes_on_the_results": {"notes": ["The remaining notes are on the crystal's structure and ground state.", "The magnetic order is undecided, since the lowest states are too close to rank with confidence. The spins lie 8.0 Å or more apart and hardly couple, so they would be paramagnetic at all but the lowest temperatures."]}, "run_times": {"this_property": ["Our DFT code, r²SCAN+U single point with Bader charges (10 atoms, 128 k-points, spin-polarised): 53 s on 4 vCPUs (Intel Xeon)."]}}